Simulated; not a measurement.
{"material": "amorphous Sr₀.₈In₀.₂O₀.₆₇N₀.₂₉ on 4H-SiC", "family": "amorphous insulators on GaN and silicon carbide", "design": {"channel": "4H-SiC", "host": "Sr", "guest": "In", "share": 0.2, "nitrogen": 0.3}, "what": "one periodic stack of amorphous Sr₀.₈In₀.₂O₀.₆₇N₀.₂₉ and 4H-SiC(0001), with two interfaces", "formula": "In10Sr41C120H24N18O41Si120", "method": "Quenched from the melt with the learned potential PET-MAD, and partly relaxed in r²SCAN with the channel's inner planes held. The barriers use this stack's line-up, HSE06 edges for the channel, and dielectric-dependent PBE0 edges for the vibrating glass. The channel is two mirrored halves, whose backs are capped with hydrogen and face each other across a gap.", "check_against_measurements": {"summary": "Barriers for holes were compared with 18 photoemission values from three groups, mostly of simple oxides on GaN. A change of insulator within one group's values was 0.63 eV off, against 1.03 eV for predicting no change, but among the metal oxides alone it was hardly better than predicting no change. Barriers for electrons failed the same check (1.6 eV off, no better than no change), and oxynitrides, the interface's own dipole and the other properties are unchecked.", "properties": {"barrier for holes": {"bar": "missed, with an error in a change of 0.63 eV, where 0.5 was allowed and predicting no change gives 1.03", "least_change_taken_as_resolved": "0.65 eV"}}, "failed": {"barrier for electrons": "an error in a change of 1.63 eV, against a bar of 0.50 and 1.60 for predicting no change"}}, "known_limit": "Against 12 measured cases on GaN and SiC, ten of this method's conduction edges were within about 0.8 eV, as often high as low. MgO's was about 3 eV too low, and that of an oxide of Al and Ti 1.5 eV too high. So a change in the barrier for electrons between insulators was no better than predicting none.", "caveats": ["By our own rule, a cell is partly crystallised if its cations' strongest Bragg peak is over half a perfect crystal's. Glassy ones have 0.15 to 0.4 of it, and some lie between.", "The hybrid's gaps of these glasses can miss those of real films by about 2 eV either way. Silica's is 9.9 eV against a measured 8.9 (Afanas'ev and Stesmans, 2000), and MgO's barriers on GaN are 2.3 eV for holes and 0.1 for electrons, against a measured 1.2 and 2.8 (Supardan and colleagues, 2019)."], "quench_ps": 13.8, "partly_crystallised": false, "strongest_bragg_peak_of_the_cations": 0.356, "barriers_ev": {"electrons": null, "holes": null}, "r2scan_gap_at_one_k_point_ev": 0.076, "largest_force_left_ev_angstrom": 0.265, "structure_from_learned_potential": {"lattice_angstrom": [[9.228, 5.328, 0.0], [-9.228, 5.328, 0.0], [0.0, 0.0, 52.467]], "sites_fractional": [["Si", 0.0036, 0.497, 0.5247], ["Si", 0.1757, 0.8283, 0.524], ["Si", 0.9924, 0.0016, 0.5274], ["Si", 0.173, 0.3396, 0.5238], ["Si", 0.3639, 0.6829, 0.5206], ["Si", 0.3317, 0.1631, 0.5239], ["Si", 0.5056, 0.5019, 0.5246], ["Si", 0.6417, 0.8265, 0.5212], ["Si", 0.4999, 0.0036, 0.5117], ["Si", 0.6652, 0.3365, 0.5242], ["Si", 0.8393, 0.6724, 0.5238], ["Si", 0.822, 0.1582, 0.5235], ["C", 0.1753, 0.6632, 0.5118], ["C", 0.3307, 0.9991, 0.5097], ["C", 0.1655, 0.167, 0.5123], ["C", 0.3413, 0.5039, 0.5107], ["C", 0.5013, 0.8426, 0.5041], ["C", 0.4988, 0.3326, 0.5114], ["C", 0.668, 0.6691, 0.5113], ["C", 0.8232, 0.9935, 0.5117], ["C", 0.6662, 0.1724, 0.5096], ["C", 0.8364, 0.5014, 0.5119], ["C", 0.0077, 0.8374, 0.5126], ["C", 0.9973, 0.3283, 0.5121], ["Si", 0.1674, 0.6651, 0.4751], ["Si", 0.3309, 0.9996, 0.4733], ["Si", 0.166, 0.1667, 0.4757], ["Si", 0.3344, 0.4999, 0.4747], ["Si", 0.5003, 0.8335, 0.4704], ["Si", 0.4995, 0.3341, 0.4752], ["Si", 0.6675, 0.6671, 0.475], ["Si", 0.8323, 0.9985, 0.4753], ["Si", 0.6683, 0.1691, 0.4733], ["Si", 0.8339, 0.5006, 0.4753], ["Si", 0.0013, 0.8344, 0.4758], ["Si", 0.9998, 0.3322, 0.4754], ["C", 0.1667, 0.5, 0.4624], ["C", 0.3333, 0.8333, 0.4624], ["C", 0.1667, 1.0, 0.4624], ["C", 0.3333, 0.3333, 0.4624], ["C", 0.5, 0.6667, 0.4624], ["C", 0.5, 0.1667, 0.4624], ["C", 0.6667, 0.5, 0.4624], ["C", 0.8333, 0.8333, 0.4624], ["C", 0.6667, 1.0, 0.4624], ["C", 0.8333, 0.3333, 0.4624], ["C", 0.0, 0.6667, 0.4624], ["C", 0.0, 0.1667, 0.4624], ["Si", 0.1667, 0.5, 0.4263], ["Si", 0.3333, 0.8333, 0.4263], ["Si", 0.1667, 1.0, 0.4263], ["Si", 0.3333, 0.3333, 0.4263], ["Si", 0.5, 0.6667, 0.4263], ["Si", 0.5, 0.1667, 0.4263], ["Si", 0.6667, 0.5, 0.4263], ["Si", 0.8333, 0.8333, 0.4263], ["Si", 0.6667, 1.0, 0.4263], ["Si", 0.8333, 0.3333, 0.4263], ["Si", 0.0, 0.6667, 0.4263], ["Si", 0.0, 0.1667, 0.4263], ["C", 0.1667, 0.6667, 0.4143], ["C", 0.3333, 0.0, 0.4143], ["C", 0.1667, 0.1667, 0.4143], ["C", 0.3333, 0.5, 0.4143], ["C", 0.5, 0.8333, 0.4143], ["C", 0.5, 0.3333, 0.4143], ["C", 0.6667, 0.6667, 0.4143], ["C", 0.8333, 0.0, 0.4143], ["C", 0.6667, 0.1667, 0.4143], ["C", 0.8333, 0.5, 0.4143], ["C", 0.0, 0.8333, 0.4143], ["C", 0.0, 0.3333, 0.4143], ["Si", 0.1667, 0.6667, 0.3783], ["Si", 0.3333, 0.0, 0.3783], ["Si", 0.1667, 0.1667, 0.3783], ["Si", 0.3333, 0.5, 0.3783], ["Si", 0.5, 0.8333, 0.3783], ["Si", 0.5, 0.3333, 0.3783], ["Si", 0.6667, 0.6667, 0.3783], ["Si", 0.8333, 0.0, 0.3783], ["Si", 0.6667, 0.1667, 0.3783], ["Si", 0.8333, 0.5, 0.3783], ["Si", 0.0, 0.8333, 0.3783], ["Si", 0.0, 0.3333, 0.3783], ["C", 1.0, 0.5, 0.3665], ["C", 0.1667, 0.8333, 0.3665], ["C", 0.0, 0.0, 0.3665], ["C", 0.1667, 0.3333, 0.3665], ["C", 0.3333, 0.6667, 0.3665], ["C", 0.3333, 0.1667, 0.3665], ["C", 0.5, 0.5, 0.3665], ["C", 0.6667, 0.8333, 0.3665], ["C", 0.5, 1.0, 0.3665], ["C", 0.6667, 0.3333, 0.3665], ["C", 0.8333, 0.6667, 0.3665], ["C", 0.8333, 0.1667, 0.3665], ["Si", 1.0, 0.5, 0.3304], ["Si", 0.1667, 0.8333, 0.3304], ["Si", 0.0, 0.0, 0.3304], ["Si", 0.1667, 0.3333, 0.3304], ["Si", 0.3333, 0.6667, 0.3304], ["Si", 0.3333, 0.1667, 0.3304], ["Si", 0.5, 0.5, 0.3304], ["Si", 0.6667, 0.8333, 0.3304], ["Si", 0.5, 1.0, 0.3304], ["Si", 0.6667, 0.3333, 0.3304], ["Si", 0.8333, 0.6667, 0.3304], ["Si", 0.8333, 0.1667, 0.3304], ["C", 0.1667, 0.6667, 0.3183], ["C", 0.3333, 0.0, 0.3183], ["C", 0.1667, 0.1667, 0.3183], ["C", 0.3333, 0.5, 0.3183], ["C", 0.5, 0.8333, 0.3183], ["C", 0.5, 0.3333, 0.3183], ["C", 0.6667, 0.6667, 0.3183], ["C", 0.8333, 0.0, 0.3183], ["C", 0.6667, 0.1667, 0.3183], ["C", 0.8333, 0.5, 0.3183], ["C", 0.0, 0.8333, 0.3183], ["C", 0.0, 0.3333, 0.3183], ["H", 0.1667, 0.6667, 0.2979], ["H", 0.3333, 0.0, 0.2979], ["H", 0.1667, 0.1667, 0.2979], ["H", 0.3333, 0.5, 0.2979], ["H", 0.5, 0.8333, 0.2979], ["H", 0.5, 0.3333, 0.2979], ["H", 0.6667, 0.6667, 0.2979], ["H", 0.8333, 0.0, 0.2979], ["H", 0.6667, 0.1667, 0.2979], ["H", 0.8333, 0.5, 0.2979], ["H", 0.0, 0.8333, 0.2979], ["H", 0.0, 0.3333, 0.2979], ["Si", 0.0138, 0.5052, 0.9999], ["Si", 0.1905, 0.8373, 0.0009], ["Si", 0.9996, 0.999, 0.9972], ["Si", 0.1626, 0.3355, 0.0015], ["Si", 0.3337, 0.6934, 0.0046], ["Si", 0.332, 0.1675, 0.0003], ["Si", 0.4927, 0.4995, 0.9975], ["Si", 0.6614, 0.8283, 0.9982], ["Si", 0.481, 0.9808, 0.0022], ["Si", 0.6607, 0.3314, 0.9975], ["Si", 0.8392, 0.664, 0.9978], ["Si", 0.8283, 0.164, 0.9947], ["C", 0.1626, 0.6681, 0.0156], ["C", 0.3339, 0.0079, 0.0146], ["C", 0.1646, 0.1675, 0.0112], ["C", 0.331, 0.5107, 0.0102], ["C", 0.5091, 0.8361, 0.0152], ["C", 0.4975, 0.3366, 0.0111], ["C", 0.6676, 0.6635, 0.0099], ["C", 0.8321, 0.9974, 0.0096], ["C", 0.6578, 0.1601, 0.0091], ["C", 0.8354, 0.4959, 0.0101], ["C", 0.0083, 0.8345, 0.0091], ["C", 0.9949, 0.3302, 0.0114], ["Si", 0.1653, 0.6667, 0.05], ["Si", 0.3333, 0.0016, 0.0493], ["Si", 0.1655, 0.1663, 0.0478], ["Si", 0.3331, 0.502, 0.0478], ["Si", 0.5025, 0.8342, 0.0497], ["Si", 0.5004, 0.3343, 0.0474], ["Si", 0.6671, 0.6659, 0.0468], ["Si", 0.833, 0.9997, 0.0465], ["Si", 0.6652, 0.1654, 0.0467], ["Si", 0.8333, 0.499, 0.047], ["Si", 0.0016, 0.8336, 0.0469], ["Si", 0.9982, 0.3319, 0.0476], ["C", 0.1667, 0.5, 0.0599], ["C", 0.3333, 0.8333, 0.0599], ["C", 0.1667, 1.0, 0.0599], ["C", 0.3333, 0.3333, 0.0599], ["C", 0.5, 0.6667, 0.0599], ["C", 0.5, 0.1667, 0.0599], ["C", 0.6667, 0.5, 0.0599], ["C", 0.8333, 0.8333, 0.0599], ["C", 0.6667, 1.0, 0.0599], ["C", 0.8333, 0.3333, 0.0599], ["C", 0.0, 0.6667, 0.0599], ["C", 0.0, 0.1667, 0.0599], ["Si", 0.1667, 0.5, 0.096], ["Si", 0.3333, 0.8333, 0.096], ["Si", 0.1667, 1.0, 0.096], ["Si", 0.3333, 0.3333, 0.096], ["Si", 0.5, 0.6667, 0.096], ["Si", 0.5, 0.1667, 0.096], ["Si", 0.6667, 0.5, 0.096], ["Si", 0.8333, 0.8333, 0.096], ["Si", 0.6667, 1.0, 0.096], ["Si", 0.8333, 0.3333, 0.096], ["Si", 0.0, 0.6667, 0.096], ["Si", 0.0, 0.1667, 0.096], ["C", 0.1667, 0.6667, 0.108], ["C", 0.3333, 0.0, 0.108], ["C", 0.1667, 0.1667, 0.108], ["C", 0.3333, 0.5, 0.108], ["C", 0.5, 0.8333, 0.108], ["C", 0.5, 0.3333, 0.108], ["C", 0.6667, 0.6667, 0.108], ["C", 0.8333, 0.0, 0.108], ["C", 0.6667, 0.1667, 0.108], ["C", 0.8333, 0.5, 0.108], ["C", 0.0, 0.8333, 0.108], ["C", 0.0, 0.3333, 0.108], ["Si", 0.1667, 0.6667, 0.144], ["Si", 0.3333, 0.0, 0.144], ["Si", 0.1667, 0.1667, 0.144], ["Si", 0.3333, 0.5, 0.144], ["Si", 0.5, 0.8333, 0.144], ["Si", 0.5, 0.3333, 0.144], ["Si", 0.6667, 0.6667, 0.144], ["Si", 0.8333, 0.0, 0.144], ["Si", 0.6667, 0.1667, 0.144], ["Si", 0.8333, 0.5, 0.144], ["Si", 0.0, 0.8333, 0.144], ["Si", 0.0, 0.3333, 0.144], ["C", 1.0, 0.5, 0.1559], ["C", 0.1667, 0.8333, 0.1559], ["C", 0.0, 0.0, 0.1559], ["C", 0.1667, 0.3333, 0.1559], ["C", 0.3333, 0.6667, 0.1559], ["C", 0.3333, 0.1667, 0.1559], ["C", 0.5, 0.5, 0.1559], ["C", 0.6667, 0.8333, 0.1559], ["C", 0.5, 1.0, 0.1559], ["C", 0.6667, 0.3333, 0.1559], ["C", 0.8333, 0.6667, 0.1559], ["C", 0.8333, 0.1667, 0.1559], ["Si", 1.0, 0.5, 0.192], ["Si", 0.1667, 0.8333, 0.192], ["Si", 0.0, 0.0, 0.192], ["Si", 0.1667, 0.3333, 0.192], ["Si", 0.3333, 0.6667, 0.192], ["Si", 0.3333, 0.1667, 0.192], ["Si", 0.5, 0.5, 0.192], ["Si", 0.6667, 0.8333, 0.192], ["Si", 0.5, 1.0, 0.192], ["Si", 0.6667, 0.3333, 0.192], ["Si", 0.8333, 0.6667, 0.192], ["Si", 0.8333, 0.1667, 0.192], ["C", 0.1667, 0.6667, 0.204], ["C", 0.3333, 0.0, 0.204], ["C", 0.1667, 0.1667, 0.204], ["C", 0.3333, 0.5, 0.204], ["C", 0.5, 0.8333, 0.204], ["C", 0.5, 0.3333, 0.204], ["C", 0.6667, 0.6667, 0.204], ["C", 0.8333, 0.0, 0.204], ["C", 0.6667, 0.1667, 0.204], ["C", 0.8333, 0.5, 0.204], ["C", 0.0, 0.8333, 0.204], ["C", 0.0, 0.3333, 0.204], ["H", 0.1667, 0.6667, 0.2244], ["H", 0.3333, 0.0, 0.2244], ["H", 0.1667, 0.1667, 0.2244], ["H", 0.3333, 0.5, 0.2244], ["H", 0.5, 0.8333, 0.2244], ["H", 0.5, 0.3333, 0.2244], ["H", 0.6667, 0.6667, 0.2244], ["H", 0.8333, 0.0, 0.2244], ["H", 0.6667, 0.1667, 0.2244], ["H", 0.8333, 0.5, 0.2244], ["H", 0.0, 0.8333, 0.2244], ["H", 0.0, 0.3333, 0.2244], ["N", 0.1591, 0.1624, 0.8401], ["N", 0.889, 0.28, 0.8492], ["In", 0.3623, 0.2405, 0.7102], ["Sr", 0.773, 0.6966, 0.6448], ["O", 0.5392, 0.9497, 0.6664], ["Sr", 0.3244, 0.3813, 0.8747], ["O", 0.4616, 0.4883, 0.9667], ["Sr", 0.1056, 0.3688, 0.8208], ["O", 0.007, 0.6701, 0.8534], ["O", 0.0589, 0.5603, 0.7956], ["Sr", 0.6563, 0.7957, 0.7712], ["Sr", 0.8479, 0.273, 0.6522], ["O", 0.2447, 0.5946, 0.7174], ["O", 0.0102, 0.4949, 0.5561], ["O", 0.3883, 0.2136, 0.9079], ["N", 0.8283, 0.1727, 0.9629], ["Sr", 0.6647, 0.0453, 0.824], ["N", 0.727, 0.4001, 0.6691], ["O", 0.0921, 0.455, 0.662], ["Sr", 0.8472, 0.497, 0.8234], ["O", 0.9375, 0.7187, 0.6127], ["N", 0.3904, 0.5942, 0.906], ["N", 0.2607, 0.5594, 0.9031], ["O", 0.1915, 0.3646, 0.5546], ["O", 0.7281, 0.6055, 0.7953], ["In", 0.7177, 0.9719, 0.6914], ["O", 0.2263, 0.8526, 0.7504], ["Sr", 0.3511, 0.3192, 0.5814], ["Sr", 0.3564, 0.866, 0.705], ["Sr", 0.4608, 0.1501, 0.656], ["O", 0.6604, 0.0962, 0.6144], ["O", 0.3229, 0.1463, 0.9696], ["N", 0.7516, 0.8897, 0.8493], ["In", 0.1986, 0.0403, 0.7604], ["Sr", 0.5455, 0.4108, 0.7668], ["Sr", 0.1904, 0.2098, 0.9409], ["O", 0.3153, 0.5886, 0.8444], ["Sr", 0.0126, 0.4917, 0.8817], ["Sr", 0.2423, 0.7582, 0.8234], ["Sr", 0.4349, 0.8011, 0.8748], ["O", 0.4494, 0.5651, 0.7592], ["Sr", 0.8376, 0.5073, 0.5822], ["Sr", 0.9444, 0.6701, 0.764], ["O", 0.4618, 0.827, 0.7929], ["In", 0.7123, 0.2707, 0.7113], ["In", 0.0137, 0.8158, 0.9406], ["O", 0.2405, 0.1639, 0.6751], ["N", 0.4528, 0.4701, 0.6948], ["Sr", 0.7994, 0.968, 0.938], ["Sr", 0.5445, 0.0809, 0.5724], ["Sr", 0.0136, 0.5599, 0.6954], ["Sr", 0.6495, 0.5352, 0.937], ["Sr", 0.1487, 0.3437, 0.6982], ["Sr", 0.2625, 0.6376, 0.7644], ["Sr", 0.5653, 0.6387, 0.8288], ["Sr", 0.1591, 0.7821, 0.6365], ["In", 0.4656, 0.6305, 0.7202], ["Sr", 0.1928, 0.0178, 0.8823], ["Sr", 0.5958, 0.275, 0.878], ["N", 0.9735, 0.0074, 0.5591], ["In", 0.5503, 0.8843, 0.6287], ["O", 0.8481, 0.657, 0.9667], ["O", 0.967, 0.9087, 0.7664], ["N", 0.1671, 0.1649, 0.7314], ["Sr", 0.1043, 0.1021, 0.6383], ["O", 0.6193, 0.8089, 0.968], ["O", 0.8235, 0.7718, 0.9186], ["N", 0.3398, 0.8395, 0.9791], ["N", 0.4992, 0.762, 0.5476], ["Sr", 0.4725, 0.1108, 0.9442], ["O", 0.3359, 0.1378, 0.5544], ["In", 0.3281, 0.1227, 0.8253], ["O", 0.8442, 0.6764, 0.5548], ["O", 0.1794, 0.3146, 0.6131], ["Sr", 0.8077, 0.6832, 0.8774], ["O", 0.2142, 0.8237, 0.5541], ["O", 0.8627, 0.9305, 0.668], ["O", 0.8123, 0.0578, 0.7888], ["O", 0.6027, 0.7236, 0.6207], ["O", 0.649, 0.3346, 0.9662], ["O", 0.1339, 0.8027, 0.6813], ["O", 0.3338, 0.734, 0.6168], ["Sr", 0.8745, 0.397, 0.9448], ["Sr", 0.1062, 0.9149, 0.5812], ["Sr", 0.4859, 0.0156, 0.763], ["Sr", 0.0464, 0.947, 0.6985], ["N", 0.6081, 0.859, 0.7254], ["O", 0.6576, 0.3231, 0.555], ["O", 0.7916, 0.4495, 0.9041], ["O", 0.0016, 0.9969, 0.9656], ["N", 0.4015, 0.01, 0.8514], ["Sr", 0.9172, 0.1021, 0.7477], ["In", 0.9217, 0.1061, 0.8657], ["In", 0.6655, 0.5012, 0.6977], ["O", 0.2695, 0.0368, 0.6211], ["Sr", 0.3099, 0.52, 0.6403], ["O", 0.7766, 0.1382, 0.5533], ["N", 0.3814, 0.1518, 0.7861], ["N", 0.485, 0.1372, 0.7156], ["Sr", 0.6962, 0.759, 0.5757], ["O", 0.0733, 0.5363, 0.9706], ["Sr", 0.262, 0.6341, 0.5738], ["O", 0.5178, 0.5089, 0.5555], ["Sr", 0.9785, 0.2158, 0.5796], ["Sr", 0.3477, 0.6314, 0.9522], ["Sr", 0.9449, 0.9596, 0.8124], ["N", 0.782, 0.4887, 0.7297], ["N", 0.861, 0.199, 0.7017], ["O", 0.0541, 0.1457, 0.8988], ["O", 0.5813, 0.4745, 0.8581]]}, "structure_after_r2scan": {"lattice_angstrom": [[9.228, 5.328, 0.0], [-9.228, 5.328, 0.0], [0.0, 0.0, 52.467]], "sites_fractional": [["Si", 0.0033, 0.497, 0.5249], ["Si", 0.1751, 0.8282, 0.5239], ["Si", 0.9927, 0.004, 0.527], ["Si", 0.1744, 0.3405, 0.5234], ["Si", 0.3621, 0.6842, 0.5203], ["Si", 0.3313, 0.1623, 0.5235], ["Si", 0.505, 0.5022, 0.5245], ["Si", 0.6425, 0.8286, 0.5207], ["Si", 0.4994, 0.0005, 0.5125], ["Si", 0.6641, 0.3357, 0.5244], ["Si", 0.8391, 0.673, 0.5239], ["Si", 0.8216, 0.1587, 0.5238], ["C", 0.1739, 0.6631, 0.5118], ["C", 0.3311, 0.998, 0.5097], ["C", 0.166, 0.1678, 0.512], ["C", 0.3416, 0.5055, 0.5106], ["C", 0.5009, 0.8414, 0.5036], ["C", 0.4985, 0.3327, 0.5115], ["C", 0.6679, 0.6698, 0.5115], ["C", 0.8238, 0.995, 0.5116], ["C", 0.6652, 0.1711, 0.51], ["C", 0.8357, 0.5015, 0.5123], ["C", 0.0072, 0.8382, 0.5127], ["C", 0.9976, 0.3287, 0.5123], ["Si", 0.1674, 0.6649, 0.475], ["Si", 0.3315, 0.9994, 0.4734], ["Si", 0.1662, 0.1668, 0.4756], ["Si", 0.3344, 0.5003, 0.4747], ["Si", 0.5002, 0.8335, 0.4702], ["Si", 0.4995, 0.334, 0.4752], ["Si", 0.6676, 0.6675, 0.475], ["Si", 0.832, 0.9985, 0.4752], ["Si", 0.6673, 0.1684, 0.4735], ["Si", 0.8337, 0.5004, 0.4755], ["Si", 0.0016, 0.8346, 0.4759], ["Si", 0.9995, 0.3319, 0.4755], ["C", 0.1667, 0.5, 0.4624], ["C", 0.3333, 0.8333, 0.4624], ["C", 0.1667, 1.0, 0.4624], ["C", 0.3333, 0.3333, 0.4624], ["C", 0.5, 0.6667, 0.4624], ["C", 0.5, 0.1667, 0.4624], ["C", 0.6667, 0.5, 0.4624], ["C", 0.8333, 0.8333, 0.4624], ["C", 0.6667, 1.0, 0.4624], ["C", 0.8333, 0.3333, 0.4624], ["C", 0.0, 0.6667, 0.4624], ["C", 0.0, 0.1667, 0.4624], ["Si", 0.1667, 0.5, 0.4263], ["Si", 0.3333, 0.8333, 0.4263], ["Si", 0.1667, 1.0, 0.4263], ["Si", 0.3333, 0.3333, 0.4263], ["Si", 0.5, 0.6667, 0.4263], ["Si", 0.5, 0.1667, 0.4263], ["Si", 0.6667, 0.5, 0.4263], ["Si", 0.8333, 0.8333, 0.4263], ["Si", 0.6667, 1.0, 0.4263], ["Si", 0.8333, 0.3333, 0.4263], ["Si", 0.0, 0.6667, 0.4263], ["Si", 0.0, 0.1667, 0.4263], ["C", 0.1667, 0.6667, 0.4143], ["C", 0.3333, 0.0, 0.4143], ["C", 0.1667, 0.1667, 0.4143], ["C", 0.3333, 0.5, 0.4143], ["C", 0.5, 0.8333, 0.4143], ["C", 0.5, 0.3333, 0.4143], ["C", 0.6667, 0.6667, 0.4143], ["C", 0.8333, 0.0, 0.4143], ["C", 0.6667, 0.1667, 0.4143], ["C", 0.8333, 0.5, 0.4143], ["C", 0.0, 0.8333, 0.4143], ["C", 0.0, 0.3333, 0.4143], ["Si", 0.1667, 0.6667, 0.3783], ["Si", 0.3333, 0.0, 0.3783], ["Si", 0.1667, 0.1667, 0.3783], ["Si", 0.3333, 0.5, 0.3783], ["Si", 0.5, 0.8333, 0.3783], ["Si", 0.5, 0.3333, 0.3783], ["Si", 0.6667, 0.6667, 0.3783], ["Si", 0.8333, 0.0, 0.3783], ["Si", 0.6667, 0.1667, 0.3783], ["Si", 0.8333, 0.5, 0.3783], ["Si", 0.0, 0.8333, 0.3783], ["Si", 0.0, 0.3333, 0.3783], ["C", 1.0, 0.5, 0.3665], ["C", 0.1667, 0.8333, 0.3665], ["C", 0.0, 0.0, 0.3665], ["C", 0.1667, 0.3333, 0.3665], ["C", 0.3333, 0.6667, 0.3665], ["C", 0.3333, 0.1667, 0.3665], ["C", 0.5, 0.5, 0.3665], ["C", 0.6667, 0.8333, 0.3665], ["C", 0.5, 1.0, 0.3665], ["C", 0.6667, 0.3333, 0.3665], ["C", 0.8333, 0.6667, 0.3665], ["C", 0.8333, 0.1667, 0.3665], ["Si", 1.0, 0.5, 0.3304], ["Si", 0.1667, 0.8333, 0.3304], ["Si", 0.0, 0.0, 0.3304], ["Si", 0.1667, 0.3333, 0.3304], ["Si", 0.3333, 0.6667, 0.3304], ["Si", 0.3333, 0.1667, 0.3304], ["Si", 0.5, 0.5, 0.3304], ["Si", 0.6667, 0.8333, 0.3304], ["Si", 0.5, 1.0, 0.3304], ["Si", 0.6667, 0.3333, 0.3304], ["Si", 0.8333, 0.6667, 0.3304], ["Si", 0.8333, 0.1667, 0.3304], ["C", 0.1667, 0.6667, 0.3183], ["C", 0.3333, 0.0, 0.3183], ["C", 0.1667, 0.1667, 0.3183], ["C", 0.3333, 0.5, 0.3183], ["C", 0.5, 0.8333, 0.3183], ["C", 0.5, 0.3333, 0.3183], ["C", 0.6667, 0.6667, 0.3183], ["C", 0.8333, 0.0, 0.3183], ["C", 0.6667, 0.1667, 0.3183], ["C", 0.8333, 0.5, 0.3183], ["C", 0.0, 0.8333, 0.3183], ["C", 0.0, 0.3333, 0.3183], ["H", 0.1667, 0.6667, 0.2979], ["H", 0.3333, 0.0, 0.2979], ["H", 0.1667, 0.1667, 0.2979], ["H", 0.3333, 0.5, 0.2979], ["H", 0.5, 0.8333, 0.2979], ["H", 0.5, 0.3333, 0.2979], ["H", 0.6667, 0.6667, 0.2979], ["H", 0.8333, 0.0, 0.2979], ["H", 0.6667, 0.1667, 0.2979], ["H", 0.8333, 0.5, 0.2979], ["H", 0.0, 0.8333, 0.2979], ["H", 0.0, 0.3333, 0.2979], ["Si", 0.0135, 0.5054, 1.0], ["Si", 0.1887, 0.8365, 0.0011], ["Si", 0.9974, 0.9951, 0.9967], ["Si", 0.1616, 0.3348, 0.006], ["Si", 0.3319, 0.6916, 0.0042], ["Si", 0.3324, 0.1676, 0.9998], ["Si", 0.4929, 0.4991, 0.9975], ["Si", 0.6609, 0.829, 0.9984], ["Si", 0.4809, 0.9803, 0.0023], ["Si", 0.6616, 0.3298, 0.9975], ["Si", 0.8373, 0.6625, 0.9978], ["Si", 0.8311, 0.1628, 0.9953], ["C", 0.1618, 0.6671, 0.0157], ["C", 0.3334, 0.0087, 0.0144], ["C", 0.1634, 0.1659, 0.0108], ["C", 0.3307, 0.5088, 0.0106], ["C", 0.5073, 0.8342, 0.0151], ["C", 0.498, 0.336, 0.0108], ["C", 0.6667, 0.6634, 0.0098], ["C", 0.8325, 0.9966, 0.0097], ["C", 0.6595, 0.1594, 0.0089], ["C", 0.835, 0.4953, 0.0101], ["C", 0.0067, 0.8329, 0.0091], ["C", 0.994, 0.3304, 0.0121], ["Si", 0.1651, 0.6667, 0.0499], ["Si", 0.3335, 0.002, 0.0491], ["Si", 0.1652, 0.1657, 0.048], ["Si", 0.3333, 0.5023, 0.0482], ["Si", 0.5023, 0.834, 0.0496], ["Si", 0.5006, 0.3342, 0.0472], ["Si", 0.6671, 0.6657, 0.0467], ["Si", 0.8328, 0.999, 0.0465], ["Si", 0.6648, 0.1644, 0.0466], ["Si", 0.8334, 0.4989, 0.0469], ["Si", 0.0014, 0.833, 0.0468], ["Si", 0.9978, 0.332, 0.0482], ["C", 0.1667, 0.5, 0.0599], ["C", 0.3333, 0.8333, 0.0599], ["C", 0.1667, 1.0, 0.0599], ["C", 0.3333, 0.3333, 0.0599], ["C", 0.5, 0.6667, 0.0599], ["C", 0.5, 0.1667, 0.0599], ["C", 0.6667, 0.5, 0.0599], ["C", 0.8333, 0.8333, 0.0599], ["C", 0.6667, 1.0, 0.0599], ["C", 0.8333, 0.3333, 0.0599], ["C", 0.0, 0.6667, 0.0599], ["C", 0.0, 0.1667, 0.0599], ["Si", 0.1667, 0.5, 0.096], ["Si", 0.3333, 0.8333, 0.096], ["Si", 0.1667, 1.0, 0.096], ["Si", 0.3333, 0.3333, 0.096], ["Si", 0.5, 0.6667, 0.096], ["Si", 0.5, 0.1667, 0.096], ["Si", 0.6667, 0.5, 0.096], ["Si", 0.8333, 0.8333, 0.096], ["Si", 0.6667, 1.0, 0.096], ["Si", 0.8333, 0.3333, 0.096], ["Si", 0.0, 0.6667, 0.096], ["Si", 0.0, 0.1667, 0.096], ["C", 0.1667, 0.6667, 0.108], ["C", 0.3333, 0.0, 0.108], ["C", 0.1667, 0.1667, 0.108], ["C", 0.3333, 0.5, 0.108], ["C", 0.5, 0.8333, 0.108], ["C", 0.5, 0.3333, 0.108], ["C", 0.6667, 0.6667, 0.108], ["C", 0.8333, 0.0, 0.108], ["C", 0.6667, 0.1667, 0.108], ["C", 0.8333, 0.5, 0.108], ["C", 0.0, 0.8333, 0.108], ["C", 0.0, 0.3333, 0.108], ["Si", 0.1667, 0.6667, 0.144], ["Si", 0.3333, 0.0, 0.144], ["Si", 0.1667, 0.1667, 0.144], ["Si", 0.3333, 0.5, 0.144], ["Si", 0.5, 0.8333, 0.144], ["Si", 0.5, 0.3333, 0.144], ["Si", 0.6667, 0.6667, 0.144], ["Si", 0.8333, 0.0, 0.144], ["Si", 0.6667, 0.1667, 0.144], ["Si", 0.8333, 0.5, 0.144], ["Si", 0.0, 0.8333, 0.144], ["Si", 0.0, 0.3333, 0.144], ["C", 1.0, 0.5, 0.1559], ["C", 0.1667, 0.8333, 0.1559], ["C", 0.0, 0.0, 0.1559], ["C", 0.1667, 0.3333, 0.1559], ["C", 0.3333, 0.6667, 0.1559], ["C", 0.3333, 0.1667, 0.1559], ["C", 0.5, 0.5, 0.1559], ["C", 0.6667, 0.8333, 0.1559], ["C", 0.5, 1.0, 0.1559], ["C", 0.6667, 0.3333, 0.1559], ["C", 0.8333, 0.6667, 0.1559], ["C", 0.8333, 0.1667, 0.1559], ["Si", 1.0, 0.5, 0.192], ["Si", 0.1667, 0.8333, 0.192], ["Si", 0.0, 0.0, 0.192], ["Si", 0.1667, 0.3333, 0.192], ["Si", 0.3333, 0.6667, 0.192], ["Si", 0.3333, 0.1667, 0.192], ["Si", 0.5, 0.5, 0.192], ["Si", 0.6667, 0.8333, 0.192], ["Si", 0.5, 1.0, 0.192], ["Si", 0.6667, 0.3333, 0.192], ["Si", 0.8333, 0.6667, 0.192], ["Si", 0.8333, 0.1667, 0.192], ["C", 0.1667, 0.6667, 0.204], ["C", 0.3333, 0.0, 0.204], ["C", 0.1667, 0.1667, 0.204], ["C", 0.3333, 0.5, 0.204], ["C", 0.5, 0.8333, 0.204], ["C", 0.5, 0.3333, 0.204], ["C", 0.6667, 0.6667, 0.204], ["C", 0.8333, 0.0, 0.204], ["C", 0.6667, 0.1667, 0.204], ["C", 0.8333, 0.5, 0.204], ["C", 0.0, 0.8333, 0.204], ["C", 0.0, 0.3333, 0.204], ["H", 0.1667, 0.6667, 0.2244], ["H", 0.3333, 0.0, 0.2244], ["H", 0.1667, 0.1667, 0.2244], ["H", 0.3333, 0.5, 0.2244], ["H", 0.5, 0.8333, 0.2244], ["H", 0.5, 0.3333, 0.2244], ["H", 0.6667, 0.6667, 0.2244], ["H", 0.8333, 0.0, 0.2244], ["H", 0.6667, 0.1667, 0.2244], ["H", 0.8333, 0.5, 0.2244], ["H", 0.0, 0.8333, 0.2244], ["H", 0.0, 0.3333, 0.2244], ["N", 0.1527, 0.1334, 0.8424], ["N", 0.8626, 0.2612, 0.8527], ["In", 0.3558, 0.1999, 0.7099], ["Sr", 0.7742, 0.7296, 0.6441], ["O", 0.5407, 0.9335, 0.6686], ["Sr", 0.3043, 0.3699, 0.8711], ["O", 0.4576, 0.4902, 0.9669], ["Sr", 0.0468, 0.3172, 0.8181], ["O", 0.9786, 0.656, 0.8523], ["O", 0.0395, 0.5312, 0.7973], ["Sr", 0.6616, 0.7575, 0.769], ["Sr", 0.8257, 0.2058, 0.657], ["O", 0.2287, 0.5587, 0.72], ["O", 0.011, 0.4939, 0.5563], ["O", 0.37, 0.1983, 0.9078], ["N", 0.8465, 0.1765, 0.9635], ["Sr", 0.6532, 0.0224, 0.823], ["N", 0.7104, 0.3433, 0.6739], ["O", 0.0744, 0.3886, 0.6644], ["Sr", 0.8135, 0.4759, 0.8228], ["O", 0.935, 0.7257, 0.6135], ["N", 0.354, 0.5911, 0.9031], ["N", 0.2397, 0.4884, 0.9109], ["O", 0.1964, 0.366, 0.5542], ["O", 0.7107, 0.5748, 0.7937], ["In", 0.7083, 0.9436, 0.6963], ["O", 0.2183, 0.8171, 0.7541], ["Sr", 0.3545, 0.3168, 0.5812], ["Sr", 0.3464, 0.8401, 0.7058], ["Sr", 0.4722, 0.145, 0.6519], ["O", 0.6244, 0.0868, 0.6173], ["O", 0.3202, 0.1505, 0.9691], ["N", 0.7295, 0.8768, 0.8531], ["In", 0.1934, 0.0065, 0.7613], ["Sr", 0.5364, 0.3702, 0.7623], ["Sr", 0.1862, 0.2127, 0.9381], ["O", 0.2955, 0.5652, 0.8447], ["Sr", 0.987, 0.4794, 0.8807], ["Sr", 0.2099, 0.7242, 0.8266], ["Sr", 0.4702, 0.7958, 0.8712], ["O", 0.4388, 0.5324, 0.7626], ["Sr", 0.8383, 0.5109, 0.5818], ["Sr", 0.9384, 0.6413, 0.764], ["O", 0.4921, 0.8023, 0.7956], ["In", 0.6975, 0.2466, 0.7136], ["In", 0.0026, 0.8049, 0.9393], ["O", 0.2454, 0.115, 0.6745], ["N", 0.4401, 0.4242, 0.6992], ["Sr", 0.8033, 0.9662, 0.937], ["Sr", 0.5377, 0.079, 0.5721], ["Sr", 0.9952, 0.5225, 0.6941], ["Sr", 0.647, 0.5218, 0.9375], ["Sr", 0.1389, 0.3107, 0.7022], ["Sr", 0.2564, 0.6116, 0.7663], ["Sr", 0.5107, 0.5872, 0.8201], ["Sr", 0.158, 0.8082, 0.6365], ["In", 0.4488, 0.59, 0.7218], ["Sr", 0.1776, 0.9995, 0.8819], ["Sr", 0.577, 0.2576, 0.8773], ["N", 0.9741, 0.0137, 0.5588], ["In", 0.5311, 0.874, 0.6296], ["O", 0.8453, 0.6533, 0.9668], ["O", 0.9598, 0.8834, 0.7711], ["N", 0.1545, 0.1179, 0.7315], ["Sr", 0.1188, 0.1295, 0.6391], ["O", 0.6207, 0.8147, 0.9682], ["O", 0.8079, 0.755, 0.9183], ["N", 0.3376, 0.8391, 0.9799], ["N", 0.4973, 0.7697, 0.5476], ["Sr", 0.4629, 0.1042, 0.9435], ["O", 0.3334, 0.1348, 0.554], ["In", 0.3225, 0.0992, 0.826], ["O", 0.8449, 0.6805, 0.5549], ["O", 0.1912, 0.3339, 0.6117], ["Sr", 0.7776, 0.6741, 0.8755], ["O", 0.2124, 0.8214, 0.5541], ["O", 0.8728, 0.963, 0.6659], ["O", 0.8679, 0.0957, 0.7961], ["O", 0.5921, 0.726, 0.6191], ["O", 0.6507, 0.3282, 0.9662], ["O", 0.1252, 0.7691, 0.6815], ["O", 0.3129, 0.7293, 0.6187], ["Sr", 0.8779, 0.3913, 0.9444], ["Sr", 0.1025, 0.9161, 0.5799], ["Sr", 0.4807, 0.9809, 0.7635], ["Sr", 0.0347, 0.9193, 0.6967], ["N", 0.5754, 0.8191, 0.7277], ["O", 0.656, 0.3237, 0.5555], ["O", 0.7722, 0.4304, 0.9044], ["O", 0.0017, 0.9909, 0.9653], ["N", 0.3951, 0.9869, 0.8523], ["Sr", 0.9285, 0.0897, 0.752], ["In", 0.8895, 0.0868, 0.8687], ["In", 0.6765, 0.5032, 0.6955], ["O", 0.2718, 0.0585, 0.6178], ["Sr", 0.2927, 0.5196, 0.6415], ["O", 0.7761, 0.1397, 0.5538], ["N", 0.3769, 0.1183, 0.7873], ["N", 0.4747, 0.1067, 0.724], ["Sr", 0.6909, 0.7591, 0.5745], ["O", 0.0742, 0.5303, 0.9708], ["Sr", 0.2623, 0.6304, 0.5741], ["O", 0.5178, 0.5115, 0.5555], ["Sr", 0.9861, 0.2268, 0.5781], ["Sr", 0.3668, 0.6564, 0.9506], ["Sr", 0.9398, 0.9339, 0.8161], ["N", 0.7731, 0.4658, 0.7307], ["N", 0.8462, 0.1631, 0.7096], ["O", 0.0165, 0.108, 0.9011], ["O", 0.5615, 0.4577, 0.8557]]}, "definitions": "The barrier for holes is the channel's valence edge less the insulator's, and that for electrons is the insulator's conduction edge less the channel's. By our own rule, the glass's valence edge passes over one filled level for every 20 anions, which in oxides usually puts it 0.2 to 0.7 eV under the highest, and with nitrogen can put it further. Its conduction edge passes over up to as many empty levels that are spread over fewer than ten atoms.", "notes_on_the_results": {"why_null": "Most of this design's stacks have no gap, so charge can cross their interfaces and pin the line-up. The mean barriers are left null, as are those of each stack with no gap."}, "run_times": ["r²SCAN and HSE06 on the channel's crystal (8 atoms): 8 s on 16 vCPUs (Intel Xeon).", "melt, quench and vibrations of the glass with PET-MAD, 6 runs (106 atoms): 1,932 to 2,002 s each on 4 vCPUs (AMD EPYC).", "r²SCAN relaxation of the glass in the DFT code, 4 runs (106 atoms): 454 to 1,324 s each on 16 vCPUs (Intel Xeon).", "levels of the glass in the DFT code, once with HSE06 and twice with dielectric-dependent PBE0, 4 runs (106 atoms): 477 to 804 s each on 16 vCPUs (Intel Xeon).", "r²SCAN relaxation of the glass in the DFT code, with no result, 2 runs: 532 to 666 s each on 16 vCPUs (Intel Xeon).", "melt and quench of the insulator on the channel with PET-MAD, 10 runs (278 atoms): 475 to 4,343 s each on 16 vCPUs (AMD EPYC, Intel Xeon).", "r²SCAN relaxation of the stack in the DFT code, 10 runs (374 atoms): 410 to 1,245 s each on 16 vCPUs (Intel Xeon)."]}